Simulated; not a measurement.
{"formula": "SrCeCu2Si2", "space_group": "P-3m1", "property": "relaxed structure and formation energy", "method": {"name": "r²SCAN", "program": "dft", "known_error": "On alloys and other crystals with few anions or none in our tests, it missed measured formation enthalpies by 0.05 eV per atom and volumes by 1.5% on average. Its competing phases and elements may have used any of our builds. Put on one zero, their energies agreed within 0.13 meV per atom in nine of ten, but about one magnetic run in fifty ended in another state."}, "notes": ["A learned potential took the relaxation's first steps, and DFT finished it. No distortion of lower symmetry was looked for, except any that an order of spins or orbitals brings, so the crystal may be unstable against one.", "The hull is built from a list of measured and predicted phases of these elements, in the same method. Most of those were relaxed by a learned potential and then loosely by DFT, which in a few left the potential's cell as it was.", "In our tests the cohesive energies of 22 transition metals missed by 0.4 eV per atom on average, and a compound carries its elements' errors in proportion.", "The formation energy is relative to fcc Sr (ferromagnetic in r²SCAN, unlike the real metal; the moments lower that metal by about 8 meV per Sr atom), fcc Ce, fcc Cu and diamond Si.", "Our list of phases has no other structure of this formula, so none was compared.", "r²SCAN leaves the 4f electron of trivalent Ce at the Fermi level, which can make an insulator a metal. A partly filled 4f shell has several states in r²SCAN, and a calculation can end in one that is up to 0.1 eV per atom above the lowest."], "caution": "Some of these results are doubtful; see the notes after them.", "values": {"formation_energy_eV_per_atom": -0.535, "energy_above_hull_meV_per_atom": 0, "cohesive_energy_eV_per_atom": 4.35, "band_gap_eV": 0.0, "states_at_fermi_level_per_eV_per_atom": 0.12, "unenhanced_sommerfeld_coefficient_mJ_per_K2_per_mol_of_atoms": 0.27, "density_g_per_cm3": 5.44, "volume_Å3_per_atom": 20.9, "magnetic_order": "none", "dimensions_of_bonding": 3, "is_polar": false, "nearest_neighbours_Å": {"Cu–Si": 2.43, "Ce–Si": 3.02, "Sr–Cu": 3.29}, "neighbours": {"Sr": "6 Cu at 3.29 Å and 6 Si at 3.34 Å", "Ce": "6 Si at 3.02 Å and 6 Cu at 3.06 Å", "Cu": "3 Si at 2.43 Å, 3 Ce at 3.06 Å and 3 Sr at 3.29 Å", "Si": "3 Cu at 2.43 Å, 3 Ce at 3.02 Å and 3 Sr at 3.34 Å"}, "lowest_mixture_of_other_formulas": [{"formula": "Ce3Cu4Si4", "space_group": "Immm", "share_of_atoms": 0.393, "formation_energy_eV_per_atom": -0.627, "structure_is_from": "OQMD"}, {"formula": "CeCu2Si2", "space_group": "I4/mmm", "share_of_atoms": 0.298, "formation_energy_eV_per_atom": -0.612, "structure_is_from": "the Materials Project"}, {"formula": "Sr2Si", "space_group": "Pnma", "share_of_atoms": 0.214, "formation_energy_eV_per_atom": -0.463, "structure_is_from": "the Materials Project"}, {"formula": "SrCu3", "space_group": "R-3m", "share_of_atoms": 0.095, "formation_energy_eV_per_atom": -0.062, "structure_is_from": "OQMD"}], "energy_above_that_mixture_meV_per_atom": -2}, "structure": {"cell": {"a": 4.204, "c": 8.191}, "sites": [["Sr", "1a", 0, 0, 0], ["Ce", "1b", 0, 0, 0.5], ["Cu", "2d", "1/3", "2/3", 0.2716], ["Si", "2d", "1/3", "2/3", 0.7203]], "relaxed_in": "r²SCAN", "before_relaxation": {"source": "a calculated one from the Alexandria database", "space_group": "P-3m1", "cell": {"a": 4.235, "c": 8.132}, "sites": [["Sr", "1a", 0, 0, 0], ["Ce", "1b", 0, 0, 0.5], ["Cu", "2d", "1/3", "2/3", 0.2728], ["Si", "2d", "1/3", "2/3", 0.7169]]}}, "notes_on_the_results": {"notes": ["The states at the Fermi level are averaged over about 0.1 eV. Its bands overlap so little that this average may be what gives it most of them, so they and the Sommerfeld coefficient are only rough.", "The relaxed crystal is itself among the listed phases, one from Alexandria.", "No lower state came from starting with parallel or opposed spins.", "Any gap is under 0.05 eV, as the valence and conduction bands touch or nearly do.", "Its bands, in r²SCAN, touch or overlap only slightly, and that functional can close a real gap."]}, "run_times": {"relaxation_and_ground_state": ["The learned potential PET-MAD, first guess at the structure, which DFT may not use (6 atoms): 30 s on 4 vCPUs (Intel Xeon).", "r²SCAN single point, 9 runs (6 atoms): from 10 s (576 k-points, light settings) to 30 s (375 k-points, spin-polarised, light settings) on 4 vCPUs (Intel Xeon), summing to 2.9 min.", "r²SCAN single point, 3 runs (12 atoms, spin-polarised, light settings): from 10 s (225 k-points) to 43 s (288 k-points) on 16 vCPUs (Intel Xeon), summing to 73 s.", "r²SCAN relaxation (6 atoms, 375 k-points, 5 steps): 19 s on 4 vCPUs (Intel Xeon).", "r²SCAN single point with band energies, 2 runs (6 atoms, 450 k-points): 10 s (bands at 12 k-points) and 65 s (bands at 212 k-points) on 4 vCPUs (Intel Xeon).", "r²SCAN single point with band energies (6 atoms, 450 k-points, bands at 718 k-points): 13 s on 16 vCPUs (Intel Xeon).", "Together these used 43 vCPU-minutes."]}}